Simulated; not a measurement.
{"formula": "PdRh2Te4", "space_group": "C2/m", "property": "band gap", "method": {"name": "HSE06, without phonons or spin–orbit coupling, but for the values that name the coupling", "program": "dft", "known_error": "In our tests HSE06 closed several narrow gaps, of up to 0.3 eV, and an optical one of 0.75 eV. A zero can also be false where the real crystal has a lower symmetry."}, "notes": ["The calculation keeps the crystal's symmetry, so it could miss a gap that needs orbitals or charges to order, or atoms to pair."], "values": {"band_gap_eV": 0.0, "band_gap_with_spin_orbit_eV": 0.0}, "structure": {"cell": {"a": 13.266, "b": 4.054, "c": 6.912, "beta": 119.99}, "sites": [["Pd", "2a", 0, 0, 0], ["Rh", "4i", 0.2588, 0, 0.2719], ["Te", "4i", 0.1279, 0, 0.4655], ["Te", "4i", 0.3613, 0, 0.0205]], "relaxed_in": "r²SCAN", "starting_structure": "a calculated one from the Alexandria database"}, "ground_state": {"method": "r²SCAN", "program": "dft", "energy_above_hull_meV_per_atom": 19, "band_gap_eV": 0.0, "band_gap_with_spin_orbit_eV": 0.0, "magnetic_order": "none"}, "notes_on_the_results": {"notes": ["When HSE06 is made self-consistent with spin–orbit coupling, there is still no gap."]}, "run_times": {"this_property": ["HSE06 single point with band energies (7 atoms, 108 k-points, bands at 13 k-points): 29 s on 16 vCPUs (AMD EPYC).", "HSE06 single point (7 atoms, 108 k-points): 23 s on 16 vCPUs (AMD EPYC).", "r²SCAN+SOC single point with band energies (7 atoms, 200 k-points, with a search for the band edges over many further k-points): 18 s on 16 vCPUs (AMD EPYC).", "HSE06+SOC single point with band energies (7 atoms, 108 k-points, bands at 4 k-points): 2.3 min on 32 vCPUs (AMD EPYC).", "Together these used 91 vCPU-minutes."]}}